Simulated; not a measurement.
{"formula": "Ca3SbO6", "space_group": "C2/m", "property": "magnetic ground state among collinear orders", "method": {"name": "r²SCAN", "program": "dft", "known_error": "On oxides and halides that come out as metals without a U in our tests, it told rightly whether a magnet has a net moment or is an antiferromagnet in 25 of 44, and gave moments to 32 of 38 that have no magnetic order. Its competing phases and elements may have used any of our builds. Put on one zero, their energies agreed within 0.13 meV per atom in nine of ten, but about one magnetic run in fifty ended in another state."}, "notes": ["The moments are spins alone, and a site's is that within a sphere whose radius is about 0.4 of its atom's shortest bond.", "A label such as O1 counts that element's sites, in the structure's order.", "The values with spin–orbit coupling rest on a further run, with no atom moved and the spins started along c. All the others leave it out.", "r²SCAN can give a metal moments that are too large, or that the real one lacks, and can choose the wrong order."], "caution": "Some of these results are doubtful; see the notes after them.", "structure": {"cell": {"a": 9.94, "b": 5.798, "c": 5.677, "beta": 123.47}, "sites": [["Ca", "2a", 0, 0, 0], ["Ca", "4i", 0.2466, 0, 0.7049], ["Sb", "2d", 0, 0.5, 0.5], ["O", "4i", 0.2771, 0, 0.1406], ["O", "8j", 0.0739, 0.2636, 0.3474]], "relaxed_in": "r²SCAN", "starting_structure": "a calculated one from the Alexandria database"}, "values": {"magnetic_order": "ferromagnetic", "kind_of_order_is_decided_in_this_method": true, "net_moment_μB_per_formula_unit": 1.0, "magnetisation_T": 0.085, "site_moments_μB": {"O1": 0.31, "O2": 0.08}, "spin_polarisation_at_fermi_level_percent": -97, "whole_band_gap_of_the_insulating_spin_eV": 4.71, "with_spin_orbit": {"sizes_of_spin_moments_μB": {"O": {"from": 0.08, "to": 0.32}}, "net_spin_moment_μB_per_formula_unit": 1.0}, "without_it_on_the_same_k_points": {"sizes_of_spin_moments_μB": {"O": {"from": 0.08, "to": 0.32}}, "net_spin_moment_μB_per_formula_unit": 1.0}, "list_of_orders": [{"order": "parallel spins", "energy_meV_per_magnetic_atom": 0}, {"order": "spins opposed in none of the O1–O1 pairs at 3.21 Å, none at 4.04 Å, all at 4.82 Å and all at 5.48 Å", "energy_meV_per_magnetic_atom": 6.1}, {"order": "spins opposed in half of the O1–O1 pairs at 3.21 Å, none at 4.04 Å, none at 4.82 Å and all at 5.48 Å", "energy_meV_per_magnetic_atom": 19.8}, {"order": "spins opposed in half of the O1–O1 pairs at 3.21 Å, none at 4.04 Å, all at 4.82 Å and none at 5.48 Å", "energy_meV_per_magnetic_atom": 22}, {"order": "spins opposed in all of the O1–O1 pairs at 3.21 Å, none at 4.04 Å, none at 4.82 Å and none at 5.48 Å", "energy_meV_per_magnetic_atom": 38}]}, "ground_state": {"method": "r²SCAN", "program": "dft", "energy_above_hull_meV_per_atom": 81}, "notes_on_the_results": {"notes": ["By their coarse meshes of k-points, the list's energies can be several meV off.", "The polarisation is averaged over about 0.1 eV, and is negative since it favours the minority spin.", "Another structure of this formula, one from Alexandria in space group R-3, lies 26 meV per atom below the crystal.", "This is the lowest state found from 14 collinear starts. The list's distances and energies, per magnetic atom, are from rougher runs with fewer k-points, on the structure relaxed from parallel spins. With the two compared states relaxed and with the full k-points, the best other state lies 5.5 meV per magnetic atom higher. The list leaves out further states, from +23 up. The atoms that count as magnetic here are 1/3 of the O.", "It is a half-metal, with its gap in the majority spin. The crystal's carriers and moments are those of holes in its anions' p bands. A functional without exact exchange spreads such holes too far, and so can a hybrid on the same symmetric structure. A real crystal would probably trap them, on single anions or in bonds between two, and not be a magnetic metal."]}}